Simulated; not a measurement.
{"formula": "CsTlAgCl4", "space_group": "Cmcm", "property": "Bader charges", "method": {"name": "r²SCAN+rVV10, with Bader's analysis of the density", "program": "our DFT code", "known_error": "In our tests on over 100 crystals, our DFT code's and VASP's mean charges of an element differed by 0.01 e in the median, and by about 0.3 e at most, in perchlorates, where our DFT code's match a calculation with all the electrons."}, "notes": ["Sites are numbered by element in the order of the structure's list, and are given only where an element's atoms differ by 0.05 e or more.", "A Bader charge is not an oxidation state: in a salt it's usually smaller, and in an alloy it also counts how the atoms share the space.", "Our own script averages the atoms' charges, and gives any maximum of the density on a bond between two like atoms of a non-metal or metalloid to those atoms.", "Electrons between the atoms, as in an electride, count as an atom's unless the density has a maximum there.", "The values leave out spin–orbit coupling."], "values": {"mean_charges_e": {"Cs": 0.86, "Tl": 0.79, "Ag": 0.83, "Cl": -0.62}, "charges_of_unlike_sites_e": {"Cl1": -0.68, "Cl2": -0.68, "Cl3": -0.56}, "mean_basin_volumes_Å3": {"Cs": 35.9, "Tl": 33.5, "Ag": 15.4, "Cl": 29.7}}, "structure": {"cell": {"a": 7.094, "b": 16.418, "c": 7.104}, "sites": [["Cs", "4c", 0, 0.1037, 0.25], ["Tl", "4c", 0, 0.3892, 0.25], ["Ag", "4c", 0, 0.746, 0.25], ["Cl", "4c", 0, 0.5856, 0.25], ["Cl", "4c", 0, 0.9036, 0.25], ["Cl", "8d", 0.25, 0.25, 0]], "relaxed_in": "r²SCAN+rVV10", "starting_structure": "a calculated one from the Alexandria database"}, "ground_state": {"method": "r²SCAN+rVV10", "program": "our DFT code", "energy_above_hull_meV_per_atom": 84, "magnetic_order": "none"}, "run_times": {"this_property": ["Our DFT code, r²SCAN+rVV10 single point with Bader charges (14 atoms, 200 k-points): 26 s on 16 vCPUs (Intel Xeon)."]}}